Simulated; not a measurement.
{"formula": "Ba2HoInSe5", "space_group": "Cmc2_1", "property": "dielectric response", "method": {"name": "r²SCAN perturbation theory for the field, and r²SCAN+rVV10 finite displacements for the vibrations, at 0 K", "program": "our DFT code", "known_error": "In our tests against measurements, in r²SCAN, electronic permittivities of main-group and closed-shell compounds were typically 4% too high (65 crystals), and static ones under 20 were 4% off (85, mostly measured at room temperature), but no tested crystal had 4f in the core without being an oxide."}, "notes": ["The indices and the reflectance, at normal incidence, hold well below the gap and above the vibrations, and the polarisability is by Clausius and Mossotti's relation. A single permittivity is a mean over directions, and the single index and the reflectance follow from the mean electronic permittivity. The principal indices are listed lowest first, and the birefringence is their spread.", "Tensors have x along a and y in the plane of a and b, and a Born tensor is that of the atom at its site's listed position, with a row for each direction of the field. An element's sites are numbered in the structure's order.", "The listed frequencies are harmonic, at Γ and transverse, with each degenerate set given once. Stability away from Γ wasn't calculated.", "The static permittivity is for a cell that keeps its shape, so it leaves out any part from a piezoelectric strain.", "The remaining notes are on the crystal's structure and ground state.", "Ho is calculated as trivalent, with its 4f electrons held in the core, so their moment and levels are left out. Its PAW file is pslibrary's, regenerated with an added f projector that was set by agreement with VASP.", "The gap in r²SCAN+rVV10 is typically 20 to 30% too narrow, by our tests."], "values": {"static_permittivity": 13.1, "electronic_permittivity": 6.12, "ionic_permittivity": 6.98, "refractive_index": 2.47, "principal_refractive_indices": [2.433, 2.461, 2.527], "birefringence": 0.094, "reflectance_below_the_gap": 0.18, "electronic_polarisability_Å3_per_formula_unit": 40.0, "static_permittivity_tensor": [[13.7, 0, 0], [0, 13.1, 0], [0, 0, 12.5]], "electronic_permittivity_tensor": [[6.39, 0, 0], [0, 5.92, 0], [0, 0, 6.06]], "born_charges_e": [{"site": "Ba1", "mean": 2.66, "tensor": [[2.46, 0, 0], [0, 2.66, 0.4], [0, 0.33, 2.87]]}, {"site": "Ba2", "mean": 2.78, "tensor": [[2.67, 0, 0], [0, 2.74, -0.4], [0, 0.02, 2.92]]}, {"site": "Ho", "mean": 3.51, "tensor": [[4.43, 0, 0], [0, 3.49, -0.19], [0, -0.22, 2.62]]}, {"site": "In", "mean": 2.75, "tensor": [[2.99, 0, 0], [0, 2.81, 0.17], [0, 0.26, 2.45]]}, {"site": "Se1", "mean": -2.08, "tensor": [[-2.66, 0, 0], [0, -2.03, -0.07], [0, 0.1, -1.54]]}, {"site": "Se2", "mean": -2.59, "tensor": [[-3.32, 0, 0], [0, -1.83, 0], [0, 0.03, -2.61]]}, {"site": "Se3", "mean": -2.41, "tensor": [[-2.57, 0, 0], [0, -2.48, 0.01], [0, -0.08, -2.19]]}, {"site": "Se4", "mean": -2.5, "tensor": [[-2.13, 0, 0], [0, -2.95, -0.04], [0, -0.1, -2.43]]}, {"site": "Se5", "mean": -2.12, "tensor": [[-1.86, 0, 0], [0, -2.4, 0.07], [0, 0.07, -2.09]]}], "infrared_active_frequencies_cm-1": [37, 43, 46, 57, 59, 60, 63, 65, 68, 71, 78, 78, 79, 88, 97, 103, 105, 108, 110, 116, 117, 120, 121, 123, 133, 135, 138, 141, 143, 154, 156, 160, 169, 173, 174, 174, 176, 182, 191, 200, 238, 250], "permittivity_that_each_adds": [0.27, 0.01, 0.02, 0.01, 0.04, 0.11, 0.0, 0.0, 0.28, 0.17, 0.19, 0.33, 0.0, 0.04, 0.14, 0.02, 0.1, 0.16, 0.56, 0.02, 0.11, 0.08, 0.13, 0.79, 0.51, 0.56, 0.19, 0.56, 0.78, 0.04, 0.05, 0.09, 0.03, 0.15, 0.0, 0.02, 0.0, 0.06, 0.04, 0.19, 0.11, 0.01], "other_optical_frequencies_cm-1": [43, 56, 63, 67, 108, 116, 118, 144, 200], "highest_polar_longitudinal_frequency_cm-1": 251}, "structure": {"cell": {"a": 4.256, "b": 18.779, "c": 13.309}, "sites": [["Ba", "4a", 0, 0.1175, 0], ["Ba", "4a", 0, 0.1329, 0.3686], ["Ho", "4a", 0, 0.2109, 0.6643], ["In", "4a", 0, 0.448, 0.2446], ["Se", "4a", 0, 0.0506, 0.6308], ["Se", "4a", 0, 0.2911, 0.0255], ["Se", "4a", 0, 0.3125, 0.3121], ["Se", "4a", 0, 0.356, 0.6815], ["Se", "4a", 0, 0.495, 0.9161]], "relaxed_in": "r²SCAN+rVV10", "starting_structure": "a calculated one from the Open Quantum Materials Database"}, "ground_state": {"method": "r²SCAN+rVV10", "program": "our DFT code", "energy_above_hull_meV_per_atom": 0, "magnetic_order_without_4f_moments": "none"}, "notes_on_the_results": {"notes": ["Of the 6.98 that the ions add to the mean permittivity, 0.79 comes from the vibration at 123 cm⁻¹ (kinetic energy 68% Se and 32% Ba), 0.78 from that at 143 cm⁻¹ (84% Se and 12% Ho) and 0.56 from that at 110 cm⁻¹ (84% Se and 15% Ho). The lowest vibration that adds 0.1 or more is at 37 cm⁻¹ (46% Se, 24% Ho, 18% Ba and 12% In), and adds 0.27. The polar vibrations' mean frequency, weighted by what each adds and taken over inverse squares, is 96 cm⁻¹.", "The lowest optical vibration's kinetic energy is 46% Se, 24% Ho, 18% Ba and 12% In, and the highest one's 50% Se and 49% In."]}, "run_times": {"this_property": ["Our DFT code, r²SCAN+rVV10 finite-difference Γ-point phonons with their ground state (18 atoms, 40 k-points): 36 min on 16 vCPUs (Intel Xeon).", "Our DFT code, r²SCAN DFPT permittivity and Born charges with their ground state, 2 runs (18 atoms): 7.7 min (40 k-points, 80-point k-mesh for the field's response in a reduced basis) and 17 min (120 k-points, 576-point k-mesh for the field's response in a reduced basis) on 16 vCPUs.", "Together these used 16 vCPU-hours."]}}